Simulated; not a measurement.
{"formula": "Na2MnNp2S6", "space_group": "C2/m", "property": "electric field gradients and quadrupole couplings", "method": {"name": "r²SCAN", "program": "dft", "known_error": "In our tests on 74 crystals, none a known magnet or with a U, 83 quadrupole couplings lay typically 10% from the measured ones, but small ones can be far off, and in four salts with nearly degenerate d orbitals Fe's Mössbauer splittings were mostly 1.6 to 3 times too large."}, "notes": ["The gradients are for atoms at rest. Vzz is the tensor's principal value of largest size. A coupling is the size of eQVzz/h, for the isotope's tabulated quadrupole moment Q (Stone, IAEA, INDC(NDS)-0833, 2021). A site's number counts its element's sites in the structure's order.", "Spin–orbit coupling is left out, which can move the gradients at and beside Np. In our tests it moved some heavy elements' by next to nothing, and Bi's in Bi₂Se₃ by over half.", "The gradients are those of the magnetic state, whose order, uneven filling of the orbitals or slight distortion can give a site a gradient or an asymmetry that the structure's symmetry forbids. Where it makes a site's atoms differ, the largest is given. An NQR line leaves out the hyperfine field of that order, which would split it.", "The remaining notes are on the crystal's structure and ground state.", "A partly filled 5f shell has several states in r²SCAN, and a calculation can end in one that is up to 0.1 eV per atom above the lowest, with another gap and another ranking of the magnetic orders.", "The ground state's moments on neptunium are the spins alone, without the orbital moments that spin–orbit coupling brings. The real moments on neptunium, and their order, may be quite different, or they may vanish.", "r²SCAN puts the filled 5f levels of neptunium too high and the empty ones too low, so the real gap may be much wider than r²SCAN's.", "r²SCAN can choose the wrong magnetic order, or give one to a crystal that really has none."], "structure": {"cell": {"a": 6.758, "b": 11.804, "c": 7.004, "beta": 108.09}, "sites": [["Na", "4g", 0, 0.1639, 0], ["Mn", "2c", 0, 0, 0.5], ["Np", "4h", 0, 0.335, 0.5], ["S", "4i", 0.2467, 0, 0.2857], ["S", "8j", 0.2361, 0.169, 0.7203]], "relaxed_in": "r²SCAN", "starting_structure": "a calculated one from the Alexandria database"}, "values": {"sites": {"Na": {"Vzz_1e21_V_per_m2": -0.26, "asymmetry": 0.29, "Vzz_axis": "at 38° to its shortest bond (to S)", "isotope": "23Na", "quadrupole_coupling_size_MHz": 0.659, "highest_NQR_line_MHz": 0.334}, "Mn": {"Vzz_1e21_V_per_m2": -3.23, "asymmetry": 0.42, "isotope": "55Mn", "quadrupole_coupling_size_MHz": 25.8, "highest_NQR_line_MHz": 7.49}, "Np": {"Vzz_1e21_V_per_m2": null}, "S1": {"Vzz_1e21_V_per_m2": 1.7, "asymmetry": 0.3, "isotope": "33S", "quadrupole_coupling_size_MHz": 2.85, "highest_NQR_line_MHz": 1.45}, "S2": {"Vzz_1e21_V_per_m2": 2.3, "asymmetry": 0.3, "isotope": "33S", "quadrupole_coupling_size_MHz": 3.86, "highest_NQR_line_MHz": 1.96}}}, "ground_state": {"method": "r²SCAN", "program": "dft", "energy_above_hull_meV_per_atom": 41, "magnetic_order": "antiferromagnetic"}, "notes_on_the_results": {"notes": ["In 10²¹ V/m², Vzz comes out as +15.2 (asymmetry 0.20) at Np. That isn't given as a value, since the f shell may be partly filled, and this calculation can't be relied on for which of its orbitals are filled."]}, "run_times": {"this_property": ["r²SCAN single point with electric field gradients (22 atoms, 90 k-points, spin-polarised): 16 min on 16 vCPUs (Intel Xeon)."]}}